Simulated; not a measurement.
{"material": "amorphous B₅₄Si₄₆ oxide", "family": "silicate glasses and oxynitrides", "design": {"base": "B", "second": "Si", "second_percent": 46, "third": null, "third_percent": 0, "fourth": null, "fourth_percent": 0, "nitrogen": 0}, "nominal_atomic_percent": {"B": 19.78, "O": 63.37, "Si": 16.85}, "method": "One cell of this glass, which learned potentials quenched from the melt and DFT then relaxed. One cell's values scatter about the glass's. Springs kept the hot anions from pairing. So fast a quench leaves more disorder than a real glass has, and the composition may really crystallise or unmix. VASP then calculated the cells in r²SCAN+rVV10 at one k-point, without spin. A cell counts as relaxed if no force is over 0.15 eV/Å. A learned potential proposes how the ions follow a strain or a field, and directions in which it slides are pinned. That can leave one cell's modulus a fifth too high. The moduli are Voigt's averages, an upper bound. Neighbours are counted within 1.32 times the cation's usual distance to its three nearest anions, and their means are over the cations. The mean bond length averages each kind of bond's median. The formation energy is from the elements' crystals and molecules, whose runs had their own cutoff and k-meshes, with no correction. The electrons' responses are plain r²SCAN's. The spectrum is of independent electrons on a finer mesh, with the empty bands raised by HSE06's shift. Tauc's line is fitted where α is 30,000 to 200,000 per cm, and no gap is given where it ends well below the cells' lowest transitions. The index is at 633 nm, from ε∞ in a finite field, with that spectrum's dispersion.", "check_against_measurements": {"summary": "Against measurements on dense films and bulk glasses of oxides and oxynitrides, this method's mean error, and its root-mean-square error in a change, were: density 1% low and 5% (45 cases); Young's modulus 18% low and 21% (29 cases); index 1% high and 3% (34 cases); dielectric constant κ 3% low and 37% (76 cases); Tauc gap 13% low and 23% (31 cases, and 1 with no value). Over amorphous materials of all sorts, they were 1% high and 2% for 50 bond lengths, and 1% high and 13% for 53 coordination numbers. No formation energy or thermal conductivity was compared.", "properties": {"density": {"bar": "met", "least_change_taken_as_resolved": "12%"}, "Young's modulus": {"bar": "missed, with an error in a change of 21% (23% among films), against a bar of 11% and 64% for predicting no change", "least_change_taken_as_resolved": "26%"}, "refractive index": {"bar": "missed, with an error in a change of 4.1% among films, against a bar of 3.5% and 19% for predicting no change", "least_change_taken_as_resolved": "7%"}, "dielectric constant κ": {"bar": "missed, with an error in a change of 37% (45% among films), against a bar of 15% and 90% for predicting no change", "least_change_taken_as_resolved": "57%"}, "Tauc gap": {"bar": "missed, with an error in a change of 23%, against a bar of 9% and 39% for predicting no change", "least_change_taken_as_resolved": "26%"}, "mean bond length": {"bar": "missed, with an error in a change of 2.7% among films, against a bar of 2% and 22% for predicting no change", "least_change_taken_as_resolved": "4%"}, "mean coordination number": {"bar": "missed, with an error in a change of 13% (15% among films), against a bar of 10% and 69% for predicting no change", "least_change_taken_as_resolved": "17%"}}}, "atoms_in_the_cell": {"B": 20, "O": 64, "Si": 17}, "density_g_per_cm3": 2.007, "youngs_modulus_gpa": 31.177, "mean_coordination": 3.459, "mean_bond_length_angstrom": 1.502, "formation_energy_ev_per_atom": -2.743, "bulk_modulus_gpa": 16.95, "shear_modulus_gpa": 13.062, "failures": [], "structure_from_the_learned_potential": {"cubic_cell_side_angstrom": 11.26, "positions_angstrom": {"B": [[10.288, 5.121, 5.335], [0.159, 0.501, 5.987], [10.481, 1.575, 0.15], [4.332, 11.114, 4.918], [2.718, 0.559, 10.818], [5.065, 0.895, 10.499], [6.477, 0.214, 3.942], [6.597, 8.098, 0.139], [8.773, 10.51, 8.389], [9.756, 3.745, 0.975], [5.914, 9.327, 4.708], [6.747, 2.595, 5.986], [6.738, 2.464, 3.557], [3.882, 9.358, 7.836], [5.017, 7.121, 4.56], [1.815, 0.684, 2.571], [2.899, 2.352, 1.282], [2.922, 9.774, 2.615], [0.581, 10.71, 0.192], [4.163, 4.802, 8.961]], "O": [[6.222, 3.793, 11.194], [1.64, 11.009, 10.638], [3.939, 0.107, 10.43], [9.279, 0.503, 8.461], [2.819, 11.072, 2.158], [10.404, 1.336, 5.621], [0.175, 7.65, 7.515], [3.905, 9.014, 2.086], [4.395, 3.479, 9.041], [3.382, 5.415, 9.886], [8.789, 4.35, 0.239], [4.63, 6.771, 3.31], [6.74, 7.717, 8.484], [0.774, 6.499, 2.715], [5.746, 2.495, 6.906], [10.878, 8.743, 3.649], [9.64, 3.918, 5.214], [10.614, 2.011, 10.116], [3.183, 0.382, 5.393], [6.435, 3.048, 2.376], [9.991, 2.904, 7.715], [5.557, 1.305, 0.454], [3.997, 3.153, 1.448], [5.96, 9.03, 10.605], [6.473, 3.098, 4.734], [4.683, 5.507, 7.915], [11.154, 5.263, 6.386], [7.435, 5.225, 9.391], [2.274, 5.998, 7.159], [7.649, 7.372, 10.898], [9.241, 7.006, 8.746], [0.299, 10.506, 5.441], [9.506, 9.513, 7.785], [6.091, 7.993, 4.697], [3.922, 6.666, 0.82], [9.905, 2.382, 1.081], [5.643, 1.295, 9.327], [2.107, 9.347, 3.623], [6.159, 7.858, 1.404], [10.107, 6.163, 4.437], [8.111, 2.679, 9.589], [10.637, 4.52, 1.666], [1.101, 0.894, 6.904], [5.104, 9.872, 8.197], [3.736, 8.016, 7.803], [0.672, 0.176, 3.124], [1.919, 7.552, 10.625], [7.318, 1.19, 3.544], [4.711, 9.822, 5.206], [1.134, 7.239, 5.165], [0.557, 9.447, 0.758], [3.489, 1.466, 7.762], [7.546, 10.256, 8.913], [7.996, 2.157, 6.285], [6.855, 10.185, 4.199], [4.359, 6.612, 5.614], [10.917, 8.753, 9.789], [1.669, 5.256, 0.599], [2.597, 1.839, 0.047], [10.852, 0.315, 0.521], [2.826, 10.165, 7.55], [10.889, 6.927, 0.445], [2.055, 2.008, 2.33], [5.158, 0.608, 4.141]], "Si": [[0.462, 8.15, 11.04], [0.327, 5.768, 1.354], [10.255, 8.225, 8.421], [7.771, 6.802, 9.369], [0.878, 6.539, 6.596], [5.549, 2.826, 1.047], [9.47, 2.029, 8.97], [9.558, 2.602, 6.18], [6.324, 9.205, 9.015], [2.64, 0.389, 6.937], [7.632, 3.985, 10.42], [2.736, 6.219, 11.097], [0.047, 7.197, 3.969], [3.789, 6.576, 7.108], [4.646, 7.584, 1.913], [0.627, 10.002, 3.942], [4.861, 2.177, 8.211]]}}, "structure_relaxed_by_dft": {"cubic_cell_side_angstrom": 11.244, "positions_angstrom": {"B": [[10.25, 5.121, 5.319], [0.128, 0.497, 5.991], [10.468, 1.561, 0.165], [4.299, 11.096, 4.909], [2.713, 0.536, 10.813], [5.072, 0.874, 10.507], [6.467, 0.237, 3.974], [6.613, 8.146, 0.116], [8.791, 10.499, 8.305], [9.757, 3.736, 0.997], [5.907, 9.317, 4.728], [6.708, 2.611, 6.001], [6.713, 2.492, 3.571], [3.839, 9.297, 7.784], [5.063, 7.083, 4.548], [1.803, 0.709, 2.577], [2.879, 2.369, 1.266], [2.899, 9.769, 2.611], [0.581, 10.673, 0.204], [4.146, 4.756, 8.961]], "O": [[6.216, 3.803, 11.169], [1.638, 10.965, 10.627], [3.945, 0.085, 10.457], [9.281, 0.511, 8.432], [2.813, 11.078, 2.173], [10.36, 1.335, 5.618], [0.252, 7.607, 7.577], [3.88, 9.002, 2.088], [4.363, 3.43, 9.061], [3.369, 5.397, 9.869], [8.782, 4.329, 0.259], [4.683, 6.777, 3.28], [6.708, 7.682, 8.458], [0.774, 6.526, 2.716], [5.706, 2.482, 6.913], [10.815, 8.748, 3.635], [9.606, 3.916, 5.203], [10.595, 2.003, 10.112], [3.146, 0.373, 5.392], [6.405, 3.061, 2.383], [9.98, 2.918, 7.706], [5.564, 1.316, 0.469], [3.979, 3.178, 1.406], [6.005, 9.084, 10.548], [6.44, 3.124, 4.749], [4.684, 5.451, 7.912], [11.11, 5.274, 6.375], [7.464, 5.22, 9.375], [2.292, 5.919, 7.072], [7.648, 7.384, 10.866], [9.237, 7.03, 8.716], [0.27, 10.491, 5.431], [9.575, 9.513, 7.741], [6.106, 7.987, 4.73], [3.966, 6.678, 0.786], [9.919, 2.374, 1.106], [5.644, 1.255, 9.32], [2.065, 9.341, 3.607], [6.166, 7.931, 1.384], [10.073, 6.158, 4.414], [8.103, 2.671, 9.575], [10.637, 4.52, 1.68], [1.068, 0.876, 6.92], [5.059, 9.821, 8.146], [3.709, 7.953, 7.718], [0.655, 0.199, 3.123], [1.928, 7.538, 10.611], [7.301, 1.219, 3.577], [4.673, 9.794, 5.173], [1.092, 7.265, 5.171], [0.572, 9.415, 0.793], [3.476, 1.403, 7.779], [7.531, 10.228, 8.734], [7.962, 2.183, 6.309], [6.854, 10.199, 4.263], [4.426, 6.51, 5.583], [10.901, 8.762, 9.802], [1.7, 5.255, 0.633], [2.571, 1.822, 0.046], [10.833, 0.293, 0.524], [2.772, 10.103, 7.523], [10.884, 6.897, 0.43], [2.043, 2.032, 2.327], [5.137, 0.622, 4.152]], "Si": [[0.473, 8.135, 11.036], [0.344, 5.764, 1.367], [10.287, 8.226, 8.414], [7.771, 6.802, 9.342], [0.889, 6.518, 6.587], [5.536, 2.844, 1.045], [9.466, 2.028, 8.956], [9.525, 2.608, 6.175], [6.313, 9.197, 8.941], [2.603, 0.359, 6.938], [7.633, 3.98, 10.409], [2.756, 6.21, 11.086], [0.017, 7.209, 3.962], [3.808, 6.5, 7.057], [4.664, 7.603, 1.893], [0.589, 10.001, 3.928], [4.838, 2.138, 8.219]]}}, "run_times": ["melt and quench on the learned potential PET-MAD-S 1.6 (with VASP's single points, to correct its pressure), 4 runs (101 atoms): 3,390 to 6,056 s each on 4 vCPUs (Intel Xeon).", "r²SCAN+rVV10 relaxation in VASP, 6 runs (101 atoms): 300 to 883 s each on 16 vCPUs (AMD EPYC, Intel Xeon).", "r²SCAN response to a field in VASP, 4 runs (101 atoms): 978 to 1,781 s each on 16 vCPUs (AMD EPYC).", "r²SCAN response to a field in VASP (again, by damped steps, as the Born charges had missed their sum rule), 3 runs (101 atoms): 947 to 2,632 s each on 16 vCPUs (AMD EPYC, Intel Xeon).", "r²SCAN+rVV10 force constants in VASP, 4 runs (101 atoms): 482 to 692 s each on 16 vCPUs (AMD EPYC).", "r²SCAN+rVV10 elastic constants in VASP, 6 runs (101 atoms): 639 to 1,399 s each on 16 vCPUs (AMD EPYC, Intel Xeon).", "HSE06 levels in VASP, 4 runs (101 atoms): 107 to 154 s each on 16 vCPUs (AMD EPYC, Intel Xeon).", "r²SCAN optical spectrum in VASP, 4 runs (101 atoms): 340 to 765 s each on 16 vCPUs (AMD EPYC, Intel Xeon).", "melt and quench on the learned potential PET-MAD-S 1.6, 2 runs (101 atoms): 5,124 to 10,803 s each on 4 vCPUs (AMD EPYC)."]}